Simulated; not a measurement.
{"film": "Al3Ti", "face": "Al₃Ti(110)", "precursor": "Ti(CH3CH(CH3)O)4", "co_reactants": ["AlI3", "H2"], "about": "A calculated cycle of thermal atomic layer deposition (ALD), in growth on one face of the film itself, so it says nothing of nucleation on another material. Its values are calculated, and use a measurement only where they say so. The precursor and the process may never have been tried, and volatility wasn't calculated. * marks an adsorbed species, (g) a gas and (s) a solid. Formulas show which atoms are joined, and no multiple bonds.", "caveat": "In rev-vdW-DF2's tests of this slab with Cl, CO and an adatom, a finer k-mesh than the energies' moved an energy of adsorption by up to 0.03 eV (1.9%), a wider cell (where the site was the same) by 0.007 eV (0.5%), and more held layers by 0.07 eV (4.5%), where the percentages are of those energies' mean size.", "series": ["Thermal ALD on Al₃Ti(110) with AlI3 and then H2, in which the metal's precursor changes", "Thermal ALD on Al₃Ti(110) from Ti(CH3CH(CH3)O)4, in which the co-reactant changes", "Thermal ALD from Ti(CH3CH(CH3)O)4 and AlI3 and then H2, in which the film or its face changes"], "conditions": "Ti(CH3CH(CH3)O)4 at 10 Pa for 2 s, then AlI3 at 100 Pa for 10 s, then H2 at 100 Pa for 10 s, each followed by 5 s in vacuum. Single AlI3 units are in equilibrium with larger molecules, which are taken to land as such units with no barrier.", "method": {"slab": "The slab was cut from the crystal at rev-vdW-DF2's lattice (a = 3.833, c = 8.610 Å), and is 8.1 Å thick, with its lowest 57% of atoms held and Al outermost. In rev-vdW-DF2 it had the lowest surface energy of 23 endings of 9 low-index faces that aren't polar, each in its smallest cell, at chemical potentials midway between those of the film's equilibria with its two neighbouring solids.", "dft": "Plane-wave PAW DFT in our DFT code. Each adsorbed fragment and each step was calculated alone on a slab about 11 to 14 Å wide. Learned potentials proposed poses and paths, and rev-vdW-DF2 gave the structures and the adsorbates' harmonic vibrations. r²SCAN+rVV10, optB88-vdW and RPBE are single points on those. optB88-vdW is close kin to rev-vdW-DF2, so their agreement shows little. RPBE has no dispersion, and can leave a molecule unbound on those structures, which acts as a false barrier to its landing, so its kinetics means little for bulky precursors.", "network": "The steps were listed by rule: the loss of each ligand, the scissions of small fragments, chosen transfers of H and of ligands, and the ways to volatile products. A step outside that list may be faster. A metal complex or silane that any of our cycles doses is taken only in the pose in which it lands, even where a step makes it on the face. Some have a form that is lower by 0.2 to about 2 eV, so such a step can be far too slow. A larger ligand breaks down only by the one or two routes that a rough search with the learned potential PET-MAD found easiest, and takes H in one order. That choice matters: for one Ru precursor, adding other cycles' carbon fragments cut the growth 7 to 600 times, and the precursor's own deposition thousands of times. The co-reactant by itself runs on all this cycle's steps, which depend on the precursor's ligands, so its own deposit, and whether growth counts as self-limited, can differ greatly between cycles on one face.", "rates": "Harmonic transition-state theory, on the adsorbates' own modes less a saddle's lowest, with those under 50 cm⁻¹ raised to that, and ideal gases with their full entropy. There's no tunnelling, and equivalent paths count once. Diffusion and a molecule's landing in its adsorbed state are assumed to have no barrier. An atom joins or leaves a solid, with no barrier, as a bare adatom. On a flat face a lone one usually lies well above the solid, so the last ligand may leave more easily at a real step or island. A metal atom can also do so with one of the face's O, as at a kink, and in a further run with one halogen. Either can give etching, which may or may not be real. Where DFT's layers of a compound film's own elements, or of Al or Zn, gather into islands, atoms also pass straight between those and the solids, which can speed etching as well as growth, though a step's values are a lone adatom's. Other atoms first have to leave theirs.", "simulation": "Our own mean-field rate equations, with 15 sites a nm² and nothing fitted to measurements, ran from the clean face for up to 100 cycles. Residues can go on building up for thousands, so even a growth that isn't marked as still changing may later fall, or stop. By-products never return, one with a metal, Si or B but no C or H leaves no faster than its vapour pressure in that functional allows (where it isn't also a reactant, and the calculated solids and 100 Pa of O2 can make it up; RPBE's is often many powers of ten above the others', and can give false etching), and the face keeps its structure. In a cycle, residues stay on top and block the face, and a solid that their chemical potentials favour is only noted. The precursor was also run by itself, on the steps that all its cycles on this face share, and once more with its metal's carbides, nitrides, oxides and phosphides free to grow and one atomic layer of the film within reach. Any carbon of its own can also become graphite, with no barrier, in a third such run, and in no other. In those three its own O, and its N except on a nitride, are crowded as its other fragments are. No other solid has a surface of its own, so the model can miss the growth of an oxide that ends a real window. The cycles ended sooner only where they repeated exactly, or were very slow to integrate. Any others are marked as still changing if their deposit varied by over 5% plus 0.005 atoms a nm² in the last 30, unless they swing. A swing's mean can depend on the time steps. The metal and each calculated compound of the film's two elements can grow, with no barrier to nucleation or to mixing, though a bare metal atom reaches a compound only through its pure solid, and one atomic layer of the earlier film can react in each cycle, or in the whole of a reactant's run by itself. Many windows rest on that depth. Bare foreign adatoms that are under 1e-20 a site name no solid, unless the face also holds islands of them, or bare carbon chains. A gas whose solids weren't calculated is assumed to have another halide's vapour pressure: TiI3 takes TiBr3's and TiI4 takes TiBr4's. In rev-vdW-DF2 at 300 °C, 37 pairs of one metal's like chlorides, bromides and iodides, of which at least one was under 100 Pa, differed by a mean 0.8 powers of ten (6% of the free energy of vaporisation), and Mo's and Rh's fluorides by up to 4.", "crowding": "A fragment's binding weakens as in DFT's layers of it, or of one with the same two or more atoms other than H, and steeply beyond the densest, which a small cell can make too sharp for a large ligand. Any other, and NH3, is raised by the layer's spreading pressure times its van der Waals footprint, and if it's volatile by at most its binding. Any attraction in DFT's layers is left out, unless single atoms gather into islands. A gas with a calculated vapour pressure counts as volatile above 1e-4 Pa, a sharp switch that can itself start or stop the growth. Only this cycle's own layers lend their curves, so another cycle on this face may crowd the same fragment differently. A molecule that may lie on top of the layer takes almost no room, so one that evaporates slowly can pile up past a layer. A metal complex's saddle is raised as its reactants are, and any other by the mean of its two sides. There are no hydrogen bonds between unlike species, so NH3 and H2O are hindered too much. In 5678 of our rev-vdW-DF2 calculations of a fragment or a saddle in a layer of another, made after this rule was chosen, the mean rise was 0.52 eV, and 0.80 eV by this rule, whose mean error was 0.50 eV (77% of the rises' mean size). 40% of those layers were of O, CO, Cl or F, and 75% on pure metals. A full layer can jam, since a step's products need their whole size in it, which can give a false lack of growth. Growth can be very sensitive to those sizes: making one residue 7% smaller cut one cycle's a hundredfold, and giving fragments that differ only in H their own sizes, in place of one, moved some onsets by over 200 K, in several functionals alike. The model also assumes that H crowds only H, that bare metal atoms crowd only each other, that a co-reactant's own O, N, halogen, Si, B, Al or Zn species crowd only each other (but for O beside a halide or oxide precursor), and that all the rest crowd each other. In DFT's layers those groups do crowd each other. The assumption stands in for a real layer's defects and for reactions on top of it, so the groups' amounts can add up to more than a real face holds. One further run has a single group. Where a layer was calculated in two cells, and its lone fragment binds more strongly in the wider one than in the narrower, that gain is left out, as is any smaller repulsion."}, "checks_against_measurements": ["This model missed our pass mark against published processes (70% of each outcome right, and temperatures within 50 K, better than guessing their median and 75% in order). So did an earlier version, whose cases guided its changes. It ran at its own doses, on flat faces, and is fitted to no case, but wasn't built blind to any. Growth counted, self-limited or not, at any temperature that the paper tried, unless one foreign solid stayed favoured. The figures are rev-vdW-DF2's. Its new cases are too few for a pass. Of 6 processes that grew the metal, it grew it in 3, but all of those are just old cases with one more dose. In 6 that grew an oxide or a nitride, it grew no metal, but nothing else either. For 7 precursors, its temperatures of decomposition were a mean 219 K from the published ones (42% of the absolute temperature; +162 K with its sign), or 120 K (23%; +40 K) if their carbon can become graphite, against 85 K for guessing their median. Many of the published ones are only upper bounds, and one is disputed. On the old cases, which are no test of the changes, it grew the metal in 19 of the 24 that did (RPBE in 4, and rev-vdW-DF2 in 2 if every adsorbate crowds every other), and wrongly in 3 of the 11 that didn't. It was off by 78 K (16%; +58 K) in 18 lowest reported temperatures of growth, against 47 K for guessing, and by 267 K (50%; +255 K) in 8 of decomposition, or 126 K (24%; +37 K) with graphite, against 86 K. Temperatures outside 50 to 650 °C count as those ends, and without graphite 9 of the 15 precursors didn't decompose below 650 °C. Most of the processes that grew the metal burn the ligands of Ru, Rh or Ir, and none confirms the model's growth from a chloride, or of a silicide or an aluminide.", "Against the tabulated enthalpies of 26 whole reactions of 12 precursors (halides, carbonyls and RuO₄), for each molecule of precursor, the mean absolute error was 1.57 eV (47% of the mean size) in rev-vdW-DF2, 1.59 (47%) in r²SCAN+rVV10, 1.94 (57%) in optB88-vdW and 1.76 (52%) in RPBE. Every one was too far uphill in every method, so the methods' spread doesn't show this error. VASP repeated three of them in all but RPBE, and was a further 0.05 to 0.36 eV uphill (2% to 13% of the error). In rev-vdW-DF2, 93 differences between them of over 0.3 eV (5.1 on average) were 15% off, and 95% had the right sign. So rev-vdW-DF2 missed our pass mark (0.5 eV and 15%). For 3 that burn two precursors' ligands, the mean absolute error was 5.53 eV (8.9% of the mean size) in rev-vdW-DF2, 4.46 (7.1%) in r²SCAN+rVV10, 5.67 (9.1%) in optB88-vdW and 4.88 (7.8%) in RPBE. So rev-vdW-DF2 missed our pass mark (the same).", "Against 15 barriers of small molecules on Ru, Rh, Ir and NiAl, derived from measurements (three are those of functionals that match molecular beams, one of them RPBE), the mean absolute error was 0.41 eV (46% of the mean size) in rev-vdW-DF2, 0.50 (55%) in r²SCAN+rVV10, 0.35 (39%) in optB88-vdW and 0.16 (18%) in RPBE. On average rev-vdW-DF2 put the 7 from the gas 0.56 eV (77%) too low, the 5 splittings on the surface 0.29 eV (31%) too low and the 3 recombinations 0.28 eV (22%) too high. In rev-vdW-DF2, 29 differences between them of over 0.2 eV (0.87 on average) were 58% off, and 86% had the right sign. So rev-vdW-DF2 missed our pass mark (0.2 eV and 25%, with differences under 50% off and 85% right in sign). RPBE met it. Trends between faces are barely tested. No measured case had a halogen, a precursor or a large ligand, or was on Mo or a silicide.", "Against 9 binding energies of H, O and small molecules on Ru, Rh and Ir, derived from measurements, the mean absolute error was 0.33 eV (29% of the mean size) in rev-vdW-DF2, 0.49 (43%) in r²SCAN+rVV10, 0.33 (29%) in optB88-vdW and 0.29 (25%) in RPBE. In rev-vdW-DF2, all of them were too strong. RPBE's error is mostly that of NH₃ and two alkanes, which it binds too weakly or not at all. In rev-vdW-DF2, 7 differences between them of over 0.2 eV (0.61 on average) were 25% off, and 100% had the right sign. So rev-vdW-DF2 missed our pass mark (0.2 eV and 25%, with differences under 50% off and 85% right in sign). Trends between faces are barely tested. No measured case had a halogen, a precursor or a large ligand, or was on Mo or a compound."], "this_network": {"fragments": 75, "steps": {"with a saddle": 107, "with an estimated top": 2, "dropped, since a fragment of theirs falls apart by itself": 2}, "layers": 14}, "how_steps_are_given": "Each functional's list is the reaction energy and the barrier (electronic, in eV), and log10 of the rate constant per second at 200, 300 and 400 °C. All are for the bare face, and count from reactants that lie apart, so crowding changes them. A rate is the constant times each reactant's coverage, and a landing's is for one site at its dose's pressure. The bonds and the prefactor are rev-vdW-DF2's, and the prefactor goes with the electronic barrier at 300 °C. The lists of fastest steps rank only scissions, chosen transfers and desorption, and not additions or most other reverse steps, which may be faster.", "cycle": {"simulation": "rev-vdW-DF2's at 400 °C", "outcome": "etching; a dose converts or removes nearly all of the main solid within reach, so the amounts may depend on that assumed depth", "route": "A closed route for one unit of film, which doesn't run at any useful rate. It's pieced together from the commonest steps in any of that simulation's cycles, with a preference for taking up a co-reactant and for ordinary by-products.", "net": {"reaction": "Ti(CH3CH(CH3)O)4(g) + 3/2 [AlI3]2(g) + 5/2 H2(g) → Al3Ti(s) + 4 CH3C(CH3)O(g) + 9 HI(g)", "electronic energy, and free energy at 200, 300 and 400 °C with each gas at 1 bar, in eV": {"rev-vdW-DF2": [15.27, 8.4, 7.18, 5.97], "r²SCAN+rVV10": [16.3, 9.43, 8.21, 7.0], "optB88-vdW": [16.25, 9.37, 8.15, 6.94], "RPBE": [13.38, 6.51, 5.28, 4.07]}, "agreement": "The functionals agree on the sign at 300 °C, where they differ by up to 2.93 eV, or 41% of its mean size.", "by_other_methods": {"about": "Enthalpy at 298 K, partly from measurement. The gases and the solid's free atoms are in each method, in Gaussians, with rev-vdW-DF2's vibrations. The atoms condense by their elements' measured enthalpies of sublimation (CRC Handbook, 2000), and a compound forms from its elements in rev-vdW-DF2. It has no spin–orbit coupling, whose lowering of a heavy atom would put deposition further downhill. No rate or simulation uses it. Against the tabulated enthalpies of 12 reductions of gaseous halides and oxides by H₂, the mean absolute error was 0.46 eV (20% of the mean size) in ωB97M-V, 0.55 (23%) in ωB97M(2) and 0.35 (15%) in CCSD(T). So ωB97M-V missed our pass mark (0.5 eV and 15%). On the 26 reactions by which the slabs' methods were checked, the mean absolute error was 0.72 eV (21% of the mean size) in ωB97M-V, 0.85 (25%) in ωB97M(2) and 0.32 (9.4%) in CCSD(T). On the 3 that burn ligands, the mean absolute error was 1.68 eV (2.7% of the mean size) in ωB97M-V, 1.68 (2.7%) in ωB97M(2) and 0.32 (2.1%) in CCSD(T) (on the 1 that gave a value). No scored case had Rh or Ir.", "enthalpy_at_25_°C_eV": {"ωB97M-V": 14.43, "ωB97M(2)": 15.07}}}, "doses": [{"dose": "Ti(CH3CH(CH3)O)4", "sum": "2 Al3Ti(s) + Ti(CH3CH(CH3)O)4(g) → 3 TiAl2(s) + 4 CH3C(CH3)O(g) + 2 H2(g)", "steps": [{"step": "Ti(CH3CH(CH3)O)4(g) → Ti(CH3CH(CH3)O)4*", "rev-vdW-DF2": [-3.21, 0.0, 3.7, 3.6, 3.6], "r²SCAN+rVV10": [-3.49, 0.0, 3.7, 3.6, 3.6], "optB88-vdW": [-3.47, 0.0, 3.7, 3.6, 3.6], "RPBE": [-0.32, 0.0, -4.0, -4.4, -4.6]}, {"step": "Ti(CH3CH(CH3)O)4* → Ti(CH3CH(CH3)O)3* + CH3CH(CH3)O*", "rev-vdW-DF2": [0.15, 0.76, 5.6, 7.0, 8.0], "r²SCAN+rVV10": [0.19, 0.86, 4.6, 6.2, 7.3], "optB88-vdW": [0.25, 0.78, 5.5, 6.9, 7.9], "RPBE": [-0.54, 0.6, 7.4, 8.5, 9.3], "bonds_at_the_saddle": "Ti–O 2.98 Å", "log10_prefactor": 13.8}, {"step": "Ti(CH3CH(CH3)O)3* → Ti(CH3CH(CH3)O)2* + CH3CH(CH3)O*", "rev-vdW-DF2": [0.5, 0.96, 2.1, 3.9, 5.1], "r²SCAN+rVV10": [0.41, 0.92, 2.5, 4.2, 5.4], "optB88-vdW": [0.51, 0.93, 2.5, 4.2, 5.4], "RPBE": [0.39, 1.03, 1.4, 3.2, 4.6], "bonds_at_the_saddle": "Ti–O 2.87 Å", "log10_prefactor": 12.3}, {"step": "Ti(CH3CH(CH3)O)2* → Ti(CH3CH(CH3)O)(CH3C(CH3)O)* + H*", "times": "4", "rev-vdW-DF2": [0.65, 0.89, 4.0, 5.4, 6.4], "r²SCAN+rVV10": [0.74, 1.04, 2.5, 4.2, 5.3], "optB88-vdW": [0.65, 0.94, 3.5, 5.0, 6.1], "RPBE": [0.9, 1.07, 2.1, 3.8, 5.1], "bonds_at_the_saddle": "C–H 1.59 Å", "log10_prefactor": 13.3}, {"step": "Ti(CH3CH(CH3)O)(CH3C(CH3)O)* → Ti(CH3CH(CH3)O)* + CH3C(CH3)O*", "times": "4", "rev-vdW-DF2": [1.06, 1.35, -1.7, 0.9, 2.6], "r²SCAN+rVV10": [1.04, 1.37, -1.8, 0.7, 2.5], "optB88-vdW": [1.07, 1.34, -1.5, 1.0, 2.7], "RPBE": [0.85, 1.27, -0.8, 1.6, 3.3], "bonds_at_the_saddle": "Ti–O 3.87 Å", "log10_prefactor": 12.7}, {"step": "Ti(CH3CH(CH3)O)* → Ti* + CH3CH(CH3)O*", "rev-vdW-DF2": [0.66, 0.97, 2.2, 4.0, 5.2], "r²SCAN+rVV10": [0.7, 1.07, 1.2, 3.1, 4.5], "optB88-vdW": [0.62, 0.93, 2.6, 4.3, 5.5], "RPBE": [0.97, 1.31, -1.4, 1.0, 2.7], "bonds_at_the_saddle": "Ti–O 2.79 Å", "log10_prefactor": 12.5}, {"step": "Ti(CH3CH(CH3)O)* + CH3CH(CH3)O* → Ti(CH3CH(CH3)O)2*", "times": "3", "rev-vdW-DF2": [-0.76, 0.37, 8.7, 9.3, 9.8], "r²SCAN+rVV10": [-0.72, 0.48, 7.5, 8.4, 9.0], "optB88-vdW": [-0.8, 0.34, 9.0, 9.6, 10.0], "RPBE": [-0.4, 0.62, 6.1, 7.2, 8.0], "bonds_at_the_saddle": "Ti–O 3.01 Å", "log10_prefactor": 12.6}, {"step": "CH3C(CH3)O* → CH3C(CH3)O(g)", "times": "4", "rev-vdW-DF2": [1.19, 1.19, 6.3, 8.4, 9.9], "r²SCAN+rVV10": [1.22, 1.22, 6.0, 8.2, 9.7], "optB88-vdW": [1.33, 1.33, 4.9, 7.3, 8.9], "RPBE": [0.09, 0.09, 13.0, 13.1, 13.1], "log10_prefactor": 18.9}, {"step": "2 H* → H2*", "times": "2", "note": "Its top is the highest of several saddles.", "rev-vdW-DF2": [0.25, 0.7, 6.2, 7.6, 8.6], "r²SCAN+rVV10": [0.32, 0.78, 5.4, 7.0, 8.1], "optB88-vdW": [0.21, 0.68, 6.4, 7.8, 8.8], "RPBE": [-0.02, 0.54, 7.9, 9.1, 9.9], "bonds_at_the_saddle": "H–H 0.78 Å", "log10_prefactor": 13.8}, {"step": "H2* → H2(g)", "times": "2", "rev-vdW-DF2": [0.05, 0.05, 11.3, 11.2, 11.1], "r²SCAN+rVV10": [0.05, 0.05, 11.3, 11.2, 11.2], "optB88-vdW": [0.06, 0.06, 11.1, 11.1, 11.0], "RPBE": [-0.01, 0.0, 11.9, 11.8, 11.6], "log10_prefactor": 11.7}, {"step": "Ti* → Ti(s)", "reaction_energy_eV": {"rev-vdW-DF2": -0.8, "r²SCAN+rVV10": -0.58, "optB88-vdW": -0.79, "RPBE": -0.67}}, {"step": "Al3Ti(s) → TiAl2(s) + Al*", "times": "2", "reaction_energy_eV": {"rev-vdW-DF2": 0.32, "r²SCAN+rVV10": 0.39, "optB88-vdW": 0.29, "RPBE": 0.32}}, {"step": "1/2 Ti(s) + Al* → 1/2 TiAl2(s)", "times": "2", "reaction_energy_eV": {"rev-vdW-DF2": -0.69, "r²SCAN+rVV10": -0.79, "optB88-vdW": -0.66, "RPBE": -0.66}}]}, {"dose": "AlI3", "sum": "3 TiAl2(s) + 3/2 [AlI3]2(g) → 3 Al3Ti(s) + 9 I*", "steps": [{"step": "[AlI3]2(g) → 2 AlI3*", "times": "3/2", "rev-vdW-DF2": [-3.86, 0.0, 3.1, 1.4, 0.2], "r²SCAN+rVV10": [-3.81, 0.0, 4.0, 2.5, 1.1], "optB88-vdW": [-3.72, 0.0, 3.4, 1.7, 0.4], "RPBE": [-2.08, 0.0, -0.9, -1.9, -2.6]}, {"step": "AlI3* → AlI2* + I*", "times": "3", "rev-vdW-DF2": [-0.03, 0.01, 12.2, 12.2, 12.2], "r²SCAN+rVV10": [-0.06, 0.0, 12.2, 12.2, 12.2], "optB88-vdW": [-0.04, 0.0, 12.2, 12.2, 12.2], "RPBE": [-0.14, 0.0, 12.2, 12.2, 12.2], "bonds_at_the_saddle": "Al–I 3.01 Å", "log10_prefactor": 12.3}, {"step": "AlI2* → AlI* + I*", "times": "3", "rev-vdW-DF2": [0.3, 0.3, 9.8, 10.2, 10.6], "r²SCAN+rVV10": [0.29, 0.29, 9.6, 10.1, 10.5], "optB88-vdW": [0.29, 0.29, 9.9, 10.3, 10.6], "RPBE": [0.2, 0.23, 10.0, 10.4, 10.7], "bonds_at_the_saddle": "Al–I 3.38 Å", "log10_prefactor": 12.9}, {"step": "AlI* → Al* + I*", "times": "3", "rev-vdW-DF2": [0.14, 0.52, 7.0, 7.9, 8.6], "r²SCAN+rVV10": [0.19, 0.62, 5.8, 7.0, 7.8], "optB88-vdW": [0.15, 0.52, 6.9, 7.9, 8.5], "RPBE": [0.2, 0.57, 6.4, 7.5, 8.2], "bonds_at_the_saddle": "Al–I 3.02 Å", "log10_prefactor": 12.5}, {"step": "TiAl2(s) + Al* → Al3Ti(s)", "times": "3", "reaction_energy_eV": {"rev-vdW-DF2": -0.32, "r²SCAN+rVV10": -0.39, "optB88-vdW": -0.29, "RPBE": -0.32}}]}, {"dose": "H2", "sum": "9/2 H2(g) + 9 I* → 9 HI(g)", "steps": [{"step": "H2(g) → H2*", "times": "9/2", "rev-vdW-DF2": [-0.05, 0.0, 5.8, 5.7, 5.7], "r²SCAN+rVV10": [-0.05, 0.0, 5.8, 5.7, 5.7], "optB88-vdW": [-0.06, 0.0, 5.8, 5.7, 5.7], "RPBE": [0.01, 0.01, 5.8, 5.7, 5.7]}, {"step": "H2* → 2 H*", "times": "9/2", "note": "Its top is the highest of several saddles.", "rev-vdW-DF2": [-0.25, 0.45, 5.3, 6.2, 6.7], "r²SCAN+rVV10": [-0.32, 0.46, 5.3, 6.2, 6.7], "optB88-vdW": [-0.21, 0.47, 5.2, 6.0, 6.6], "RPBE": [0.02, 0.55, 4.3, 5.3, 6.0], "bonds_at_the_saddle": "H–H 0.78 Å", "log10_prefactor": 10.2}, {"step": "H* + I* → HI*", "times": "9", "rev-vdW-DF2": [1.43, 1.43, -1.7, 0.9, 2.8], "r²SCAN+rVV10": [1.56, 1.56, -3.1, -0.2, 1.8], "optB88-vdW": [1.44, 1.44, -1.9, 0.7, 2.6], "RPBE": [1.28, 1.31, -0.5, 1.8, 3.5], "bonds_at_the_saddle": "I–H 1.74 Å", "log10_prefactor": 13.5}, {"step": "HI* → HI(g)", "times": "9", "rev-vdW-DF2": [0.3, 0.3, 11.6, 12.0, 12.3], "r²SCAN+rVV10": [0.28, 0.28, 11.9, 12.2, 12.5], "optB88-vdW": [0.34, 0.34, 11.2, 11.7, 12.0], "RPBE": [-0.02, 0.0, 13.0, 13.1, 13.1], "log10_prefactor": 14.7}]}]}, "competing_reactions": {"fastest_steps_of_each_reactant_and_ligand": {"Ti(CH3CH(CH3)O)4*": [{"step": "Ti(CH3CH(CH3)O)4* → Ti(CH3CH(CH3)O)3* + CH3CH(CH3)O*", "values": "as above"}, {"step": "Ti(CH3CH(CH3)O)4* → Ti(CH3CH(CH3)O)3(CH3C(CH3)O)* + H*", "rev-vdW-DF2": [0.53, 1.69, -2.7, 0.1, 2.1], "r²SCAN+rVV10": [0.59, 1.77, -3.6, -0.6, 1.5], "optB88-vdW": [0.54, 1.74, -3.3, -0.3, 1.7], "RPBE": [0.74, 1.8, -3.9, -0.9, 1.3], "bonds_at_the_saddle": "C–H 1.71 Å", "log10_prefactor": 14.9}, {"step": "Ti(CH3CH(CH3)O)4* + H* → Ti(CH3CH(CH3)O)3* + CH3CH(CH3)OH*", "note": "Its top is the highest of several saddles.", "rev-vdW-DF2": [1.03, -6.3, -2.8, -0.2], "r²SCAN+rVV10": [1.07, 2.0, -7.1, -3.4, -0.8], "optB88-vdW": [1.18, 1.98, -6.9, -3.2, -0.6], "RPBE": [0.06, 1.64, -3.3, -0.3, 1.9], "bonds_at_the_saddle": "Ti–O 2.07 Å, O–H 1.29 Å", "log10_prefactor": 14.2}, {"step": "Ti(CH3CH(CH3)O)4* → Ti(CH3CH(CH3)O)4(g)", "rev-vdW-DF2": [3.21, 3.21, -10.1, -4.3, -0.2], "r²SCAN+rVV10": [3.49, 3.49, -13.0, -6.7, -2.3], "optB88-vdW": [3.47, 3.47, -12.9, -6.6, -2.2], "RPBE": [0.32, 0.32, 13.0, 13.1, 13.1], "log10_prefactor": 23.9}], "AlI3*": [{"step": "AlI3* → AlI2* + I*", "values": "as above"}, {"step": "AlI3* → AlI3(g)", "rev-vdW-DF2": [2.43, 2.43, -8.1, -3.8, -0.8], "r²SCAN+rVV10": [2.47, 2.47, -8.6, -4.2, -1.1], "optB88-vdW": [2.38, 2.38, -7.5, -3.3, -0.4], "RPBE": [1.36, 1.36, 3.3, 5.7, 7.3], "log10_prefactor": 17.6}], "H2*": [{"step": "H2* → H2(g)", "values": "as above"}, {"step": "H2* → 2 H*", "values": "as above"}], "CH3CH(CH3)O*": [{"step": "CH3CH(CH3)O* → CH3CHCH3* + O*", "rev-vdW-DF2": [-0.67, 0.72, 6.8, 8.0, 8.8], "r²SCAN+rVV10": [-0.62, 0.82, 5.7, 7.1, 8.0], "optB88-vdW": [-0.78, 0.66, 7.4, 8.5, 9.3], "RPBE": [-0.55, 0.93, 4.5, 6.1, 7.2], "bonds_at_the_saddle": "C–O 2.17 Å", "log10_prefactor": 14.3}, {"step": "CH3CH(CH3)O* → CH3C(CH3)O* + H*", "rev-vdW-DF2": [0.95, 1.61, -1.7, 0.9, 2.8], "r²SCAN+rVV10": [1.06, 1.72, -2.9, 0.0, 2.0], "optB88-vdW": [0.92, 1.67, -2.3, 0.5, 2.4], "RPBE": [1.36, 1.72, -2.9, 0.0, 2.0], "bonds_at_the_saddle": "C–H 1.85 Å", "log10_prefactor": 15.1}]}, "the_precursor_alone": {"about": "One dose and purge of the precursor on the clean face at 400 °C, in rev-vdW-DF2's simulation.", "gases_given_off_less_taken_up_per_nm2": {"CH3CHCH2(g)": 15, "H2(g)": 9.3, "Ti(CH3CH(CH3)O)4(g)": -4.2, "CH3CH2CH3(g)": 0.78, "CH3CCH(g)": 0.23}, "left_on_each_nm2": {"O*": 17, "C*": 1.4}, "one_of_its_routes": "1/2 Al3Ti(s) + Ti(CH3CH(CH3)O)4(g) → 3/2 TiAl(s) + 4 CH3CHCH2(g) + 2 H2(g) + 4 O*", "steps": [{"step": "Ti(CH3CH(CH3)O)4(g) → Ti(CH3CH(CH3)O)4*", "values": "as above"}, {"step": "Ti(CH3CH(CH3)O)4* → Ti(CH3CH(CH3)O)3* + CH3CH(CH3)O*", "values": "as above"}, {"step": "Ti(CH3CH(CH3)O)3* → Ti(CH3CH(CH3)O)2* + CH3CH(CH3)O*", "values": "as above"}, {"step": "Ti(CH3CH(CH3)O)2* → Ti(CH3CH(CH3)O)* + CH3CH(CH3)O*", "rev-vdW-DF2": [0.76, 1.13, 0.9, 3.0, 4.4], "r²SCAN+rVV10": [0.72, 1.2, 0.2, 2.4, 4.0], "optB88-vdW": [0.8, 1.14, 0.8, 2.9, 4.4], "RPBE": [0.4, 1.01, 2.2, 4.0, 5.4], "bonds_at_the_saddle": "Ti–O 3.01 Å", "log10_prefactor": 12.9}, {"step": "Ti(CH3CH(CH3)O)* → Ti* + CH3CH(CH3)O*", "values": "as above"}, {"step": "CH3CH(CH3)O* → CH3CHCH3* + O*", "times": "4", "values": "as above"}, {"step": "CH3CHCH3* → CH3CHCH2* + H*", "times": "4", "rev-vdW-DF2": [0.51, 1.26, 1.1, 3.2, 4.7], "r²SCAN+rVV10": [0.53, 1.31, 0.6, 2.8, 4.3], "optB88-vdW": [0.53, 1.33, 0.4, 2.6, 4.2], "RPBE": [0.85, 1.41, -0.5, 1.9, 3.5], "bonds_at_the_saddle": "C–H 1.58 Å", "log10_prefactor": 14.3}, {"step": "CH3CHCH2* → CH3CHCH2(g)", "times": "4", "rev-vdW-DF2": [0.41, 0.41, 13.0, 13.1, 13.1], "r²SCAN+rVV10": [0.43, 0.43, 13.0, 13.1, 13.1], "optB88-vdW": [0.45, 0.45, 13.0, 13.1, 13.1], "RPBE": [-0.38, 0.0, 13.0, 13.1, 13.1], "log10_prefactor": 16.7}, {"step": "2 H* → H2*", "times": "2", "values": "as above"}, {"step": "H2* → H2(g)", "times": "2", "values": "as above"}, {"step": "Ti* → Ti(s)", "values": "as above"}, {"step": "1/2 Al3Ti(s) → 1/2 TiAl(s) + Al*", "reaction_energy_eV": {"rev-vdW-DF2": 0.42, "r²SCAN+rVV10": 0.49, "optB88-vdW": 0.39, "RPBE": 0.41}}, {"step": "Ti(s) + Al* → TiAl(s)", "reaction_energy_eV": {"rev-vdW-DF2": -0.86, "r²SCAN+rVV10": -0.98, "optB88-vdW": -0.83, "RPBE": -0.83}}]}, "by_thermodynamics": {"about": "Each reactant's most favourable overall reaction by itself or with the film, whatever its rate, among the calculated solids and this network's gases, by rev-vdW-DF2's free energy at 300 °C.", "Ti(CH3CH(CH3)O)4": {"reaction": "11 Al3Ti(s) + Ti(CH3CH(CH3)O)4(g) → 4/3 Al2O3(s) + 12 TiC(s) + 91/3 Al(s) + 14 H2(g)", "electronic energy, and free energy at 200, 300 and 400 °C with each gas at 1 bar, in eV": {"rev-vdW-DF2": [-8.76, -19.24, -20.73, -22.24], "r²SCAN+rVV10": [-8.82, -19.31, -20.8, -22.31], "optB88-vdW": [-9.65, -20.14, -21.63, -23.14], "RPBE": [-2.37, -12.86, -14.35, -15.86]}, "agreement": "The functionals agree on the sign at 300 °C, where they differ by up to 7.28 eV, or 38% of its mean size."}, "AlI3": "none", "H2": "none"}, "decomposition_in_the_gas": {"method": "Single points in Gaussian bases in our DFT code, on PBE0-D3(BJ) structures, for the single steps that a search with the learned potential OrbMol-v2 found likeliest. Saddles have transition-state theory's rates, and bonds that break without one a ceiling, from rejoining at every collision. The rates are for 10 Pa of the vapour in 100 Pa of N2, and are forward ones alone, so less is lost where the products rejoin. Surfaces, chains and routes of several steps aren't counted, and can be far faster. Against 5 measured rates of silanes' and aluminium alkyls' eliminations at high pressure, the rates were off by a mean factor of 18.1 in ωB97M-V, 19.8 in PBE0-D3(BJ) and 86.0 in r²SCAN-D4. As free-energy barriers, in ωB97M-V, 8 differences between them of over 0.2 eV (0.68 on average) were 29% off, and 100% had the right sign. So ωB97M-V missed our pass mark (tenfold, with differences under 50% off and 85% right in sign). No transition metal's rate was checked, nor the slowing at low pressure. These rates aren't in the simulation.", "Ti(CH3CH(CH3)O)4": {"fastest_at_400_°C": "Ti(CH3CH(CH3)O)4 → TiH(CH3CH(CH3)O)3 + CH3C(CH3)O", "log10 of the calculated channels' forward rate per second at 200, 300 and 400 °C": {"ωB97M-V": [-7.2, -3.5, -0.9], "PBE0-D3(BJ)": [-8.4, -4.5, -1.8], "r²SCAN-D4": [-7.6, -3.8, -1.2], "ωB97M(2)": [-7.8, -4.0, -1.3]}}, "AlI3": {"fastest_at_400_°C": "AlI3 → AlI2 + I", "log10 of a ceiling on the calculated channels' forward rate per second at 200, 300 and 400 °C": {"ωB97M-V": [-21.0, -15.3, -11.3], "PBE0-D3(BJ)": [-20.9, -15.2, -11.2], "r²SCAN-D4": [-20.4, -14.8, -10.9], "ωB97M(2)": [-22.0, -16.1, -12.0], "CCSD(T)": [-21.9, -16.1, -12.0]}, "notes_on_the_results": {"doubts": ["The splitting of Al2I6 isn't counted as decomposition. In ωB97M-V, 14.1% of the formula units in 10 Pa are single AlI3 at 100 °C, and 100% at 400 °C. The total lacks their reactions with each other, and the oligomers' own channels."]}}, "H2": {"fastest_at_400_°C": "H2 → 2 H", "log10 of a ceiling on the calculated channels' forward rate per second at 200, 300 and 400 °C": {"ωB97M-V": [-39.8, -31.6, -25.8], "PBE0-D3(BJ)": [-38.0, -30.1, -24.5], "r²SCAN-D4": [-39.4, -31.3, -25.6], "ωB97M(2)": [-39.8, -31.6, -25.8], "CCSD(T)": [-40.2, -31.9, -26.1]}}}}, "simulated_growth": {"about": "Simulated every 25 °C. Growth is the metal's atoms a nm² in the last cycle, and counts from 0.15. It's unlimited, as in chemical vapour deposition, if it's over 30 or if a dose of the precursor by itself still deposits over a quarter as much after 200 to 1,900 s of it, on the shared steps, which lack any traps or routes that this cycle's add. That deposit may then still be changing, by tenfold or more. What one reactant deposits otherwise is named at about that share, and etching is a net loss of the metal. Such rates assume an endless supply of gas. Self-limited growth needn't be saturated, since the cycle may clear the residues that stop a reactant by itself. A window is where growth is self-limited, the metal's share of the deposit is within 9 at.% of the film's, the precursor doesn't go on depositing with its residues, and no foreign solid is named. One is named only if it's favoured at the end of every dose (in unlimited growth, of the precursor's), among the elements and the incomplete set of compounds, nearly all binary, that were calculated. The face also has to hold over one atom a nm² of each of its foreign elements, even if only in whole ligands, so a solid may be favoured within a window too. Of several, the one that gains most for each of its atoms is named, though another may be more stable. All four functionals put every checked deposition from a halide, a carbonyl or RuO4 too far uphill, by about half of its enthalpy's mean size, so a lack of growth, or etching, may be false even where they agree.", "doubt": "The precursor's carbon has no sink in the model's main runs, so any that stays shuts the face, and limits the growth by assumption. A lack of deposition by the precursor alone, or a window's upper end, is therefore no sign that it's stable. In the other limit, if its carbon can also become graphite with no barrier, which may be too easy, the precursor alone still stops up to 650 °C in rev-vdW-DF2. Other residues, or fragments that don't reach bare C, can still shut the face, so that is no sign of stability either. In rev-vdW-DF2 at 350 to 400 °C a dose converts or removes nearly all of the main solid in the one layer within reach, so with a deeper reach it might go on. Near or below the simulated amounts of O*, DFT's layers rebuild the face or react, so their saturation is unsure, and a real face may go on reacting.", "rev-vdW-DF2": {"outcomes": {"50 to 100 °C": "no growth of Al3Ti, with solid TiC favoured", "125 °C": "no growth of Al3Ti, with solid TiO favoured", "150 to 275 °C": "no growth of Al3Ti, with solid Al2O3 favoured", "300 to 325 °C": "etching, with solid Al2O3 favoured", "350 to 375 °C": "etching, with solid Al2O3 favoured; a dose converts or removes nearly all of the main solid within reach, so the amounts may depend on that assumed depth", "400 to 650 °C": "etching; a dose converts or removes nearly all of the main solid within reach, so the amounts may depend on that assumed depth"}, "°C": [100, 150, 200, 250, 300, 350, 400], "Ti in a cycle": [0.015, 0, 0, -0.034, -0.49, -3.8, -3.8], "Al in a cycle": [0, 0, 0, -0.1, -1.5, -11, -11], "Ti from the precursor alone, with no sink for its carbon": [0, 0, 0, 0, 0, 0, 0], "Ti from the precursor alone, if its residues can form solids, and its carbon graphite, with no barrier": [0, 0.016, 0.011, 0.0085, 0.0091, 0.009, 0.008], "still_changing_in_the_last_cycle": "100 °C", "earlier_cycles_that_did_grow_where_the_last_doesn't,_if_ten_or_more": {"125 °C": 10}, "C left in broken ligands by its first dose": [3.2, 1.6, 0.22, 0.18, 0.49, 0.95, 1.5], "at_275_°C_where_the_cycles_give_no_growth": {"left_on_each_nm2": {"O*": 19, "I*": 1.7, "AlI2*": 1.7, "AlI3*": 0.14}}}, "r²SCAN+rVV10": {"outcomes": {"50 to 125 °C": "no growth of Al3Ti, with solid TiC favoured", "150 to 375 °C": "no growth of Al3Ti, with solid Al2O3 favoured", "400 to 450 °C": "etching, with solid Al2O3 favoured", "475 °C": "etching, with solid Al2O3 favoured; a dose converts or removes nearly all of the main solid within reach, so the amounts may depend on that assumed depth", "500 to 650 °C": "etching; a dose converts or removes nearly all of the main solid within reach, so the amounts may depend on that assumed depth"}, "°C": [100, 150, 200, 250, 300, 350, 400], "Ti in a cycle": [0, 0, -0.0055, 0, 0, -0.014, -0.21], "Al in a cycle": [0, 0, 0.0069, 0, 0, -0.042, -0.63], "Ti from the precursor alone, with no sink for its carbon": [0, 0.029, 0, 0, 0, 0, 0], "Ti from the precursor alone, if its residues can form solids, and its carbon graphite, with no barrier": [0, 0.014, 0, 0, 0.0054, 0.0053, 0.0054], "C left in broken ligands by its first dose": [3.4, 1.1, 0.31, 0.18, 0.27, 0.59, 1.1], "at_375_°C_where_the_cycles_give_no_growth": {"left_on_each_nm2": {"O*": 19, "AlI2*": 1.4, "Al*": 0.77, "I*": 0.63}}}, "optB88-vdW": {"outcomes": {"50 to 100 °C": "no growth of Al3Ti, with solid TiC favoured", "125 to 250 °C": "no growth of Al3Ti, with solid Al2O3 favoured", "275 °C": "etching, with solid Al2O3 favoured", "300 to 350 °C": "etching, with solid Al2O3 favoured; a dose converts or removes nearly all of the main solid within reach, so the amounts may depend on that assumed depth", "375 to 650 °C": "etching; a dose converts or removes nearly all of the main solid within reach, so the amounts may depend on that assumed depth"}, "°C": [100, 150, 200, 250, 300, 350, 400], "Ti in a cycle": [0.024, 0, -0.0072, -0.14, -2.6, -3.8, -3.8], "Al in a cycle": [-0.0086, 0, -0.021, -0.41, -7.7, -11, -11], "Ti from the precursor alone, with no sink for its carbon": [0, 0, 0, 0, 0, 0, 0], "Ti from the precursor alone, if its residues can form solids, and its carbon graphite, with no barrier": [0, 0.019, 0.006, 0, 0, 0, 0], "still_changing_in_the_last_cycle": "125 °C", "earlier_cycles_that_did_grow_where_the_last_doesn't,_if_ten_or_more": {"125 °C": 12}, "C left in broken ligands by its first dose": [4.6, 4.6, 0.1, 0.03, 0.1, 0.27, 0.55], "at_250_°C_where_the_cycles_give_no_growth": {"left_on_each_nm2": {"O*": 19, "AlI2*": 2.0, "I*": 1.4, "AlI3*": 0.13}}}, "RPBE": {"outcomes": {"50 to 225 °C": "no growth of Al3Ti", "250 to 275 °C": "etching", "300 to 650 °C": "etching; a dose converts or removes nearly all of the main solid within reach, so the amounts may depend on that assumed depth"}, "°C": [100, 150, 200, 250, 300, 350, 400], "Ti in a cycle": [0, 0, -0.018, -0.53, -3.8, -3.8, -3.8], "Al in a cycle": [0, 0, -0.054, -1.6, -11, -11, -11], "Ti from the precursor alone, with no sink for its carbon": [0, 0, 0, 0, 0, 0, 0], "Ti from the precursor alone, if its residues can form solids, and its carbon graphite, with no barrier": [0, 0, 0, 0, 0, 0, 0], "C left in broken ligands by its first dose": [0, 0, 0, 0, 0, 0, 0], "at_225_°C_where_the_cycles_give_no_growth": {"left_on_each_nm2": {"Al*": 0.11}}}, "rev-vdW-DF2, if every adsorbate crowds every other": {"50 °C": "no growth of Al3Ti, with solid Al2O3 favoured", "75 to 100 °C": "no growth of Al3Ti, with solid TiC favoured", "125 to 150 °C": "no growth of Al3Ti, with solid TiO favoured", "175 to 300 °C": "no growth of Al3Ti, with solid Al2O3 favoured", "325 °C": "etching, with solid Al2O3 favoured", "350 °C": "etching, with solid Al2O3 favoured; a dose converts or removes nearly all of the main solid within reach, so the amounts may depend on that assumed depth", "375 to 650 °C": "etching; a dose converts or removes nearly all of the main solid within reach, so the amounts may depend on that assumed depth"}, "rev-vdW-DF2, if a metal atom can join or leave the film with one halogen, as at a kink": {"50 to 100 °C": "no growth of Al3Ti, with solid TiC favoured", "125 to 225 °C": "no growth of Al3Ti, with solid Al2O3 favoured", "250 to 275 °C": "etching, with solid Al2O3 favoured", "300 to 375 °C": "etching, with solid Al2O3 favoured; a dose converts or removes nearly all of the main solid within reach, so the amounts may depend on that assumed depth", "400 to 650 °C": "etching; a dose converts or removes nearly all of the main solid within reach, so the amounts may depend on that assumed depth"}}, "one_simulated_cycle": {"about": "Cycle 100 of rev-vdW-DF2's simulation at 400 °C, on each nm². Only the largest amounts are given.", "doses": [{"dose": "Ti(CH3CH(CH3)O)4", "gases_given_off_less_taken_up": {"AlI(g)": 0.87, "AlI3(g)": 0.042}, "left_after_its_purge": {"O*": 19, "I*": 0.64, "AlI2*": 0.25, "Al*": 0.18, "AlI*": 0.056}, "change_in_solids": {"Al3Ti(s)": -1.4, "TiAl2(s)": 1.4}}, {"dose": "AlI3", "gases_given_off_less_taken_up": {"AlI(g)": 25, "AlI3(g)": -15, "TiI4(g)": 3.8, "I2(g)": 0.47, "I(g)": 0.079}, "left_after_its_purge": {"O*": 19, "I*": 4.4}, "change_in_solids": {"Al3Ti(s)": -2.4, "TiAl2(s)": -1.4}}, {"dose": "H2", "gases_given_off_less_taken_up": {"HI(g)": 2.2, "H2(g)": -1.1}, "left_after_its_purge": {"O*": 19, "I*": 2.2}, "change_in_solids": {}}]}, "simulated_window_up_to_400_°C": {"rev-vdW-DF2": "none", "r²SCAN+rVV10": "none", "optB88-vdW": "none", "RPBE": "none", "agreement": "No functional has one.", "rev-vdW-DF2, if every adsorbate crowds every other": "none", "rev-vdW-DF2, if a metal atom can join or leave the film with one halogen, as at a kink": "none"}}